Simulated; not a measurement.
{"formula": "NH4Al(CO3)(OH)2", "space_group": "Pnma", "property": "shifts of the vibrations at Γ with pressure", "method": {"name": "harmonic modes at Γ, from force constants by displacements in r²SCAN+rVV10, in cells with 2% less and more volume, with the shape and atoms relaxed", "program": "The DFT code, with our own scripts for the modes and their slopes", "known_error": "In our tests on 14 insulators without moments, half of 62 measured slopes, all under 10 cm⁻¹ per GPa, were met within 0.4, and nine in ten within 1.1."}, "notes": ["A Grüneisen parameter is −d ln ν/d ln V, and a slope is that times the frequency over the bulk modulus, both at zero pressure and 0 K.", "Under 50 cm⁻¹ neither a Grüneisen parameter nor a slope counts as a value, since a small error in the forces can change them much.", "In our tests, two codes' Grüneisen parameters differed by up to 0.15 for lines above 170 cm⁻¹, and mostly by up to 0.4 for those from 90 to 150, and none under 90 was compared. For a line near 90 cm⁻¹ that pressure softens fast, they were −5.9 and −4.4.", "Polar modes are taken at their transverse frequencies.", "The remaining notes are on the crystal's structure and ground state.", "The gap in r²SCAN+rVV10 is typically 20 to 30% too narrow, by our tests."], "values": {"highest_mode_slope_cm-1_per_GPa": -17.9, "highest_mode_gruneisen_parameter": -0.22, "least_gruneisen_parameter_of_modes_from_50_cm-1": -1.07, "modes": [{"frequency_cm-1": 40, "symmetry": "B1g", "allowed_in": "Raman", "gruneisen_parameter": null, "slope_cm-1_per_GPa": null, "kinetic_energy_and_motion": "O 58%, Al 26%"}, {"frequency_cm-1": 63, "symmetry": "Ag", "allowed_in": "Raman", "gruneisen_parameter": -0.8, "slope_cm-1_per_GPa": -1.2, "kinetic_energy_and_motion": "O 61%, Al 20%"}, {"frequency_cm-1": 91, "symmetry": "B3g", "allowed_in": "Raman", "gruneisen_parameter": 3.0, "slope_cm-1_per_GPa": 6.2, "kinetic_energy_and_motion": "O 77%; shifts CO₃ groups"}, {"frequency_cm-1": 111, "symmetry": "Au", "allowed_in": "neither Raman nor infrared", "gruneisen_parameter": 2.8, "slope_cm-1_per_GPa": 7.1, "kinetic_energy_and_motion": "O 77%; shifts CO₃ groups"}, {"frequency_cm-1": 136, "symmetry": "B2g", "allowed_in": "Raman", "gruneisen_parameter": 0.9, "slope_cm-1_per_GPa": 2.9, "kinetic_energy_and_motion": "O 56%, N 18%; shifts CO₃ groups"}, {"frequency_cm-1": 140, "symmetry": "Au", "allowed_in": "neither Raman nor infrared", "gruneisen_parameter": 1.1, "slope_cm-1_per_GPa": 3.7, "kinetic_energy_and_motion": "O 85%; turns CO₃ groups"}, {"frequency_cm-1": 142, "symmetry": "B2g", "allowed_in": "Raman", "gruneisen_parameter": 3.1, "slope_cm-1_per_GPa": 10.0, "kinetic_energy_and_motion": "O 56%, Al 16%"}, {"frequency_cm-1": 147, "symmetry": "B1u", "allowed_in": "infrared", "gruneisen_parameter": 0.2, "slope_cm-1_per_GPa": 0.7, "kinetic_energy_and_motion": "O 49%, N 32%; shifts CO₃ groups"}, {"frequency_cm-1": 153, "symmetry": "B1g", "allowed_in": "Raman", "gruneisen_parameter": 3.2, "slope_cm-1_per_GPa": 11.4, "kinetic_energy_and_motion": "O 79%, C 15%; shifts CO₃ groups"}, {"frequency_cm-1": 155, "symmetry": "B3g", "allowed_in": "Raman", "gruneisen_parameter": 0.1, "slope_cm-1_per_GPa": 0.5, "kinetic_energy_and_motion": "O 82%; turns CO₃ groups"}, {"frequency_cm-1": 165, "symmetry": "Ag", "allowed_in": "Raman", "gruneisen_parameter": 1.1, "slope_cm-1_per_GPa": 4.4, "kinetic_energy_and_motion": "O 40%, N 26%, Al 22%"}, {"frequency_cm-1": 166, "symmetry": "B3g", "allowed_in": "Raman", "gruneisen_parameter": 2.1, "slope_cm-1_per_GPa": 8.0, "kinetic_energy_and_motion": "O 80%; turns CO₃ groups"}, {"frequency_cm-1": 167, "symmetry": "Au", "allowed_in": "neither Raman nor infrared", "gruneisen_parameter": 1.0, "slope_cm-1_per_GPa": 4.0, "kinetic_energy_and_motion": "O 86%; turns CO₃ groups"}, {"frequency_cm-1": 168, "symmetry": "B2u", "allowed_in": "infrared", "gruneisen_parameter": 2.6, "slope_cm-1_per_GPa": 10.0, "kinetic_energy_and_motion": "O 61%, N 18%"}, {"frequency_cm-1": 183, "symmetry": "B3u", "allowed_in": "infrared", "gruneisen_parameter": 0.62, "slope_cm-1_per_GPa": 2.6, "kinetic_energy_and_motion": "O 42%, Al 25%, N 23%"}, {"frequency_cm-1": 185, "symmetry": "B2u", "allowed_in": "infrared", "gruneisen_parameter": 1.66, "slope_cm-1_per_GPa": 7.0, "kinetic_energy_and_motion": "O 74%, N 17%; turns CO₃ groups"}, {"frequency_cm-1": 189, "symmetry": "B1g", "allowed_in": "Raman", "gruneisen_parameter": 1.02, "slope_cm-1_per_GPa": 4.4, "kinetic_energy_and_motion": "O 47%, N 41%"}, {"frequency_cm-1": 200, "symmetry": "B2u", "allowed_in": "infrared", "gruneisen_parameter": 0.75, "slope_cm-1_per_GPa": 3.5, "kinetic_energy_and_motion": "O 81%; turns CO₃ groups"}, {"frequency_cm-1": 204, "symmetry": "Au", "allowed_in": "neither Raman nor infrared", "gruneisen_parameter": 1.05, "slope_cm-1_per_GPa": 4.9, "kinetic_energy_and_motion": "N 58%, O 25%, H 16%; shifts NH₄ groups"}, {"frequency_cm-1": 204, "symmetry": "B1g", "allowed_in": "Raman", "gruneisen_parameter": 0.54, "slope_cm-1_per_GPa": 2.5, "kinetic_energy_and_motion": "O 92%; turns CO₃ groups"}, {"frequency_cm-1": 205, "symmetry": "Ag", "allowed_in": "Raman", "gruneisen_parameter": 2.22, "slope_cm-1_per_GPa": 10.4, "kinetic_energy_and_motion": "N 61%, H 20%; shifts NH₄ groups"}, {"frequency_cm-1": 207, "symmetry": "B3u", "allowed_in": "infrared", "gruneisen_parameter": 1.71, "slope_cm-1_per_GPa": 8.1, "kinetic_energy_and_motion": "N 60%, H 19%, O 18%; shifts NH₄ groups"}, {"frequency_cm-1": 209, "symmetry": "B3g", "allowed_in": "Raman", "gruneisen_parameter": 1.17, "slope_cm-1_per_GPa": 5.6, "kinetic_energy_and_motion": "N 53%, O 32%; shifts NH₄ groups"}, {"frequency_cm-1": 214, "symmetry": "B2g", "allowed_in": "Raman", "gruneisen_parameter": 2.17, "slope_cm-1_per_GPa": 10.7, "kinetic_energy_and_motion": "N 68%, H 20%; shifts NH₄ groups"}, {"frequency_cm-1": 225, "symmetry": "B1u", "allowed_in": "infrared", "gruneisen_parameter": 2.6, "slope_cm-1_per_GPa": 13.4, "kinetic_energy_and_motion": "N 59%, H 19%; shifts NH₄ groups"}, {"frequency_cm-1": 256, "symmetry": "Ag", "allowed_in": "Raman", "gruneisen_parameter": 1.03, "slope_cm-1_per_GPa": 6.0, "kinetic_energy_and_motion": "N 41%, O 28%, Al 17%"}, {"frequency_cm-1": 260, "symmetry": "B3u", "allowed_in": "infrared", "gruneisen_parameter": 1.19, "slope_cm-1_per_GPa": 7.1, "kinetic_energy_and_motion": "N 42%, O 28%"}, {"frequency_cm-1": 278, "symmetry": "B1u", "allowed_in": "infrared", "gruneisen_parameter": 1.6, "slope_cm-1_per_GPa": 10.2, "kinetic_energy_and_motion": "N 50%, O 28%, H 15%; shifts NH₄ groups"}, {"frequency_cm-1": 280, "symmetry": "B2g", "allowed_in": "Raman", "gruneisen_parameter": 1.44, "slope_cm-1_per_GPa": 9.2, "kinetic_energy_and_motion": "N 48%, O 32%; shifts NH₄ groups"}, {"frequency_cm-1": 287, "symmetry": "B2u", "allowed_in": "infrared", "gruneisen_parameter": 0.54, "slope_cm-1_per_GPa": 3.6, "kinetic_energy_and_motion": "O 62%, N 17%"}, {"frequency_cm-1": 292, "symmetry": "B1g", "allowed_in": "Raman", "gruneisen_parameter": 0.77, "slope_cm-1_per_GPa": 5.2, "kinetic_energy_and_motion": "O 63%, N 16%"}, {"frequency_cm-1": 299, "symmetry": "Ag", "allowed_in": "Raman", "gruneisen_parameter": 0.57, "slope_cm-1_per_GPa": 3.9, "kinetic_energy_and_motion": "O 76%, C 18%; shifts CO₃ groups"}, {"frequency_cm-1": 310, "symmetry": "B3u", "allowed_in": "infrared", "gruneisen_parameter": 0.55, "slope_cm-1_per_GPa": 3.9, "kinetic_energy_and_motion": "O 67%, Al 21%"}, {"frequency_cm-1": 311, "symmetry": "Au", "allowed_in": "neither Raman nor infrared", "gruneisen_parameter": 0.01, "slope_cm-1_per_GPa": 0.1, "kinetic_energy_and_motion": "Al 65%, O 28%"}, {"frequency_cm-1": 313, "symmetry": "Ag", "allowed_in": "Raman", "gruneisen_parameter": 0.63, "slope_cm-1_per_GPa": 4.5, "kinetic_energy_and_motion": "O 64%, Al 18%"}, {"frequency_cm-1": 315, "symmetry": "B3g", "allowed_in": "Raman", "gruneisen_parameter": 0.11, "slope_cm-1_per_GPa": 0.8, "kinetic_energy_and_motion": "Al 65%, O 31%"}, {"frequency_cm-1": 320, "symmetry": "B2g", "allowed_in": "Raman", "gruneisen_parameter": 0.49, "slope_cm-1_per_GPa": 3.6, "kinetic_energy_and_motion": "O 98%; turns CO₃ groups"}, {"frequency_cm-1": 320, "symmetry": "B1u", "allowed_in": "infrared", "gruneisen_parameter": 0.54, "slope_cm-1_per_GPa": 4.0, "kinetic_energy_and_motion": "O 96%; turns CO₃ groups"}, {"frequency_cm-1": 330, "symmetry": "B2u", "allowed_in": "infrared", "gruneisen_parameter": 0.59, "slope_cm-1_per_GPa": 4.5, "kinetic_energy_and_motion": "O 88%; shifts OH groups"}, {"frequency_cm-1": 330, "symmetry": "B1g", "allowed_in": "Raman", "gruneisen_parameter": 0.69, "slope_cm-1_per_GPa": 5.2, "kinetic_energy_and_motion": "O 86%; shifts OH groups"}, {"frequency_cm-1": 334, "symmetry": "B3u", "allowed_in": "infrared", "gruneisen_parameter": 0.46, "slope_cm-1_per_GPa": 3.5, "kinetic_energy_and_motion": "O 75%, C 18%; shifts CO₃ groups"}, {"frequency_cm-1": 335, "symmetry": "Au", "allowed_in": "neither Raman nor infrared", "gruneisen_parameter": 0.84, "slope_cm-1_per_GPa": 6.5, "kinetic_energy_and_motion": "O 86%; shifts OH groups"}, {"frequency_cm-1": 338, "symmetry": "B3g", "allowed_in": "Raman", "gruneisen_parameter": 0.79, "slope_cm-1_per_GPa": 6.1, "kinetic_energy_and_motion": "O 87%; shifts OH groups"}, {"frequency_cm-1": 349, "symmetry": "B1g", "allowed_in": "Raman", "gruneisen_parameter": 0.69, "slope_cm-1_per_GPa": 5.5, "kinetic_energy_and_motion": "O 91%; shifts OH groups"}, {"frequency_cm-1": 350, "symmetry": "B2u", "allowed_in": "infrared", "gruneisen_parameter": 0.69, "slope_cm-1_per_GPa": 5.5, "kinetic_energy_and_motion": "O 91%; shifts OH groups"}, {"frequency_cm-1": 393, "symmetry": "Ag", "allowed_in": "Raman", "gruneisen_parameter": 0.91, "slope_cm-1_per_GPa": 8.2, "kinetic_energy_and_motion": "O 79%; shifts OH groups"}, {"frequency_cm-1": 394, "symmetry": "B2g", "allowed_in": "Raman", "gruneisen_parameter": 0.34, "slope_cm-1_per_GPa": 3.0, "kinetic_energy_and_motion": "O 67%"}, {"frequency_cm-1": 409, "symmetry": "B3u", "allowed_in": "infrared", "gruneisen_parameter": 0.44, "slope_cm-1_per_GPa": 4.2, "kinetic_energy_and_motion": "O 48%, Al 45%; stretches Al–O"}, {"frequency_cm-1": 411, "symmetry": "B3u", "allowed_in": "infrared", "gruneisen_parameter": 1.02, "slope_cm-1_per_GPa": 9.6, "kinetic_energy_and_motion": "O 66%"}, {"frequency_cm-1": 412, "symmetry": "Ag", "allowed_in": "Raman", "gruneisen_parameter": 0.22, "slope_cm-1_per_GPa": 2.1, "kinetic_energy_and_motion": "Al 51%, O 45%; stretches Al–O"}, {"frequency_cm-1": 413, "symmetry": "Au", "allowed_in": "neither Raman nor infrared", "gruneisen_parameter": 0.31, "slope_cm-1_per_GPa": 2.9, "kinetic_energy_and_motion": "O 63%, H 34%; shifts OH groups"}, {"frequency_cm-1": 415, "symmetry": "B3g", "allowed_in": "Raman", "gruneisen_parameter": 0.31, "slope_cm-1_per_GPa": 3.0, "kinetic_energy_and_motion": "O 64%, H 33%; shifts OH groups"}, {"frequency_cm-1": 416, "symmetry": "B1u", "allowed_in": "infrared", "gruneisen_parameter": 0.69, "slope_cm-1_per_GPa": 6.6, "kinetic_energy_and_motion": "O 66%"}, {"frequency_cm-1": 449, "symmetry": "B2u", "allowed_in": "infrared", "gruneisen_parameter": -1.02, "slope_cm-1_per_GPa": -10.5, "kinetic_energy_and_motion": "H 91%; turns NH₄ groups"}, {"frequency_cm-1": 452, "symmetry": "B1g", "allowed_in": "Raman", "gruneisen_parameter": -1.07, "slope_cm-1_per_GPa": -11.1, "kinetic_energy_and_motion": "H 91%; turns NH₄ groups"}, {"frequency_cm-1": 458, "symmetry": "B1u", "allowed_in": "infrared", "gruneisen_parameter": 0.33, "slope_cm-1_per_GPa": 3.4, "kinetic_energy_and_motion": "H 68%, O 21%; turns NH₄ groups"}, {"frequency_cm-1": 459, "symmetry": "B2g", "allowed_in": "Raman", "gruneisen_parameter": 0.37, "slope_cm-1_per_GPa": 3.9, "kinetic_energy_and_motion": "H 72%, O 23%; turns NH₄ groups"}, {"frequency_cm-1": 468, "symmetry": "B3u", "allowed_in": "infrared", "gruneisen_parameter": 0.41, "slope_cm-1_per_GPa": 4.4, "kinetic_energy_and_motion": "H 88%; turns NH₄ groups"}, {"frequency_cm-1": 470, "symmetry": "Ag", "allowed_in": "Raman", "gruneisen_parameter": 0.4, "slope_cm-1_per_GPa": 4.3, "kinetic_energy_and_motion": "H 89%; turns NH₄ groups"}, {"frequency_cm-1": 471, "symmetry": "B3g", "allowed_in": "Raman", "gruneisen_parameter": -0.51, "slope_cm-1_per_GPa": -5.5, "kinetic_energy_and_motion": "H 71%, O 21%; turns NH₄ groups"}, {"frequency_cm-1": 473, "symmetry": "Au", "allowed_in": "neither Raman nor infrared", "gruneisen_parameter": -0.44, "slope_cm-1_per_GPa": -4.8, "kinetic_energy_and_motion": "H 68%, O 22%; turns NH₄ groups"}, {"frequency_cm-1": 482, "symmetry": "B1u", "allowed_in": "infrared", "gruneisen_parameter": 0.52, "slope_cm-1_per_GPa": 5.7, "kinetic_energy_and_motion": "O 62%, Al 29%; shifts OH groups"}, {"frequency_cm-1": 496, "symmetry": "B2g", "allowed_in": "Raman", "gruneisen_parameter": 0.5, "slope_cm-1_per_GPa": 5.7, "kinetic_energy_and_motion": "O 67%, Al 27%; shifts OH groups"}, {"frequency_cm-1": 502, "symmetry": "B2u", "allowed_in": "infrared", "gruneisen_parameter": -0.4, "slope_cm-1_per_GPa": -4.5, "kinetic_energy_and_motion": "H 91%; turns NH₄ groups"}, {"frequency_cm-1": 504, "symmetry": "B3u", "allowed_in": "infrared", "gruneisen_parameter": 0.83, "slope_cm-1_per_GPa": 9.6, "kinetic_energy_and_motion": "Al 50%, O 46%; stretches Al–O"}, {"frequency_cm-1": 504, "symmetry": "Ag", "allowed_in": "Raman", "gruneisen_parameter": 0.82, "slope_cm-1_per_GPa": 9.5, "kinetic_energy_and_motion": "Al 48%, O 45%; stretches Al–O"}, {"frequency_cm-1": 505, "symmetry": "B1u", "allowed_in": "infrared", "gruneisen_parameter": 0.53, "slope_cm-1_per_GPa": 6.1, "kinetic_energy_and_motion": "O 78%, H 19%; shifts OH groups"}, {"frequency_cm-1": 506, "symmetry": "B2g", "allowed_in": "Raman", "gruneisen_parameter": 0.59, "slope_cm-1_per_GPa": 6.8, "kinetic_energy_and_motion": "O 75%, H 23%; shifts OH groups"}, {"frequency_cm-1": 508, "symmetry": "B3g", "allowed_in": "Raman", "gruneisen_parameter": 0.62, "slope_cm-1_per_GPa": 7.2, "kinetic_energy_and_motion": "O 58%, H 30%; shifts OH groups"}, {"frequency_cm-1": 508, "symmetry": "B1g", "allowed_in": "Raman", "gruneisen_parameter": -0.29, "slope_cm-1_per_GPa": -3.4, "kinetic_energy_and_motion": "H 89%; turns NH₄ groups"}, {"frequency_cm-1": 514, "symmetry": "Au", "allowed_in": "neither Raman nor infrared", "gruneisen_parameter": 0.56, "slope_cm-1_per_GPa": 6.5, "kinetic_energy_and_motion": "O 62%, H 28%; shifts OH groups"}, {"frequency_cm-1": 525, "symmetry": "B1u", "allowed_in": "infrared", "gruneisen_parameter": 0.24, "slope_cm-1_per_GPa": 3.0, "kinetic_energy_and_motion": "Al 59%, O 31%"}, {"frequency_cm-1": 536, "symmetry": "B3g", "allowed_in": "Raman", "gruneisen_parameter": 0.1, "slope_cm-1_per_GPa": 1.2, "kinetic_energy_and_motion": "H 67%, O 30%; turns NH₄ groups"}, {"frequency_cm-1": 538, "symmetry": "Au", "allowed_in": "neither Raman nor infrared", "gruneisen_parameter": 0.13, "slope_cm-1_per_GPa": 1.6, "kinetic_energy_and_motion": "H 71%, O 27%; turns NH₄ groups"}, {"frequency_cm-1": 567, "symmetry": "B2g", "allowed_in": "Raman", "gruneisen_parameter": 0.24, "slope_cm-1_per_GPa": 3.1, "kinetic_energy_and_motion": "Al 62%, O 25%; stretches Al–O"}, {"frequency_cm-1": 572, "symmetry": "B3u", "allowed_in": "infrared", "gruneisen_parameter": 0.59, "slope_cm-1_per_GPa": 7.7, "kinetic_energy_and_motion": "O 94%; shifts OH groups"}, {"frequency_cm-1": 578, "symmetry": "Ag", "allowed_in": "Raman", "gruneisen_parameter": 0.68, "slope_cm-1_per_GPa": 9.0, "kinetic_energy_and_motion": "O 95%; shifts OH groups"}, {"frequency_cm-1": 642, "symmetry": "B2u", "allowed_in": "infrared", "gruneisen_parameter": 0.61, "slope_cm-1_per_GPa": 9.0, "kinetic_energy_and_motion": "Al 48%, O 40%; stretches Al–O"}, {"frequency_cm-1": 643, "symmetry": "B1u", "allowed_in": "infrared", "gruneisen_parameter": 0.7, "slope_cm-1_per_GPa": 10.3, "kinetic_energy_and_motion": "Al 53%, O 45%; stretches Al–O"}, {"frequency_cm-1": 643, "symmetry": "B2g", "allowed_in": "Raman", "gruneisen_parameter": 0.7, "slope_cm-1_per_GPa": 10.4, "kinetic_energy_and_motion": "Al 61%, O 36%; stretches Al–O"}, {"frequency_cm-1": 645, "symmetry": "B1g", "allowed_in": "Raman", "gruneisen_parameter": 0.6, "slope_cm-1_per_GPa": 8.9, "kinetic_energy_and_motion": "Al 45%, O 39%, H 15%; stretches Al–O"}, {"frequency_cm-1": 730, "symmetry": "Ag", "allowed_in": "Raman", "gruneisen_parameter": 0.23, "slope_cm-1_per_GPa": 3.8, "kinetic_energy_and_motion": "O 95%; bends CO₃ groups"}, {"frequency_cm-1": 733, "symmetry": "B3u", "allowed_in": "infrared", "gruneisen_parameter": 0.24, "slope_cm-1_per_GPa": 4.0, "kinetic_energy_and_motion": "O 96%; bends CO₃ groups"}, {"frequency_cm-1": 734, "symmetry": "B2g", "allowed_in": "Raman", "gruneisen_parameter": 0.28, "slope_cm-1_per_GPa": 4.7, "kinetic_energy_and_motion": "O 92%; bends CO₃ groups"}, {"frequency_cm-1": 740, "symmetry": "B1u", "allowed_in": "infrared", "gruneisen_parameter": 0.25, "slope_cm-1_per_GPa": 4.2, "kinetic_energy_and_motion": "O 88%; bends CO₃ groups"}, {"frequency_cm-1": 760, "symmetry": "B1u", "allowed_in": "infrared", "gruneisen_parameter": 0.04, "slope_cm-1_per_GPa": 0.8, "kinetic_energy_and_motion": "O 90%; bends CO₃ groups"}, {"frequency_cm-1": 762, "symmetry": "B2g", "allowed_in": "Raman", "gruneisen_parameter": 0.05, "slope_cm-1_per_GPa": 0.8, "kinetic_energy_and_motion": "O 91%; bends CO₃ groups"}, {"frequency_cm-1": 766, "symmetry": "Au", "allowed_in": "neither Raman nor infrared", "gruneisen_parameter": 0.36, "slope_cm-1_per_GPa": 6.3, "kinetic_energy_and_motion": "H 80%; turns OH groups"}, {"frequency_cm-1": 773, "symmetry": "B3u", "allowed_in": "infrared", "gruneisen_parameter": 0.06, "slope_cm-1_per_GPa": 1.0, "kinetic_energy_and_motion": "O 87%; bends CO₃ groups"}, {"frequency_cm-1": 776, "symmetry": "Ag", "allowed_in": "Raman", "gruneisen_parameter": 0.06, "slope_cm-1_per_GPa": 1.1, "kinetic_energy_and_motion": "O 87%; bends CO₃ groups"}, {"frequency_cm-1": 783, "symmetry": "B3g", "allowed_in": "Raman", "gruneisen_parameter": 0.41, "slope_cm-1_per_GPa": 7.3, "kinetic_energy_and_motion": "H 89%; turns OH groups"}, {"frequency_cm-1": 784, "symmetry": "B1g", "allowed_in": "Raman", "gruneisen_parameter": 0.33, "slope_cm-1_per_GPa": 5.9, "kinetic_energy_and_motion": "H 82%; turns OH groups"}, {"frequency_cm-1": 793, "symmetry": "B2u", "allowed_in": "infrared", "gruneisen_parameter": 0.33, "slope_cm-1_per_GPa": 6.0, "kinetic_energy_and_motion": "H 83%; turns OH groups"}, {"frequency_cm-1": 844, "symmetry": "B3g", "allowed_in": "Raman", "gruneisen_parameter": 0.07, "slope_cm-1_per_GPa": 1.3, "kinetic_energy_and_motion": "C 74%, O 20%; bends CO₃ groups"}, {"frequency_cm-1": 845, "symmetry": "B2u", "allowed_in": "infrared", "gruneisen_parameter": 0.12, "slope_cm-1_per_GPa": 2.2, "kinetic_energy_and_motion": "C 71%, O 18%; bends CO₃ groups"}, {"frequency_cm-1": 848, "symmetry": "B1g", "allowed_in": "Raman", "gruneisen_parameter": 0.11, "slope_cm-1_per_GPa": 2.1, "kinetic_energy_and_motion": "C 69%, O 20%; bends CO₃ groups"}, {"frequency_cm-1": 850, "symmetry": "Au", "allowed_in": "neither Raman nor infrared", "gruneisen_parameter": 0.13, "slope_cm-1_per_GPa": 2.6, "kinetic_energy_and_motion": "C 68%, O 18%; bends CO₃ groups"}, {"frequency_cm-1": 852, "symmetry": "Ag", "allowed_in": "Raman", "gruneisen_parameter": 0.94, "slope_cm-1_per_GPa": 18.3, "kinetic_energy_and_motion": "H 93%; turns OH groups"}, {"frequency_cm-1": 861, "symmetry": "B2g", "allowed_in": "Raman", "gruneisen_parameter": 0.86, "slope_cm-1_per_GPa": 16.9, "kinetic_energy_and_motion": "H 85%; turns OH groups"}, {"frequency_cm-1": 873, "symmetry": "B1u", "allowed_in": "infrared", "gruneisen_parameter": 0.74, "slope_cm-1_per_GPa": 14.8, "kinetic_energy_and_motion": "H 89%; turns OH groups"}, {"frequency_cm-1": 878, "symmetry": "B3u", "allowed_in": "infrared", "gruneisen_parameter": 0.76, "slope_cm-1_per_GPa": 15.3, "kinetic_energy_and_motion": "H 95%; turns OH groups"}, {"frequency_cm-1": 986, "symmetry": "B1g", "allowed_in": "Raman", "gruneisen_parameter": 0.25, "slope_cm-1_per_GPa": 5.7, "kinetic_energy_and_motion": "H 94%; turns OH groups"}, {"frequency_cm-1": 986, "symmetry": "B2u", "allowed_in": "infrared", "gruneisen_parameter": 0.26, "slope_cm-1_per_GPa": 5.9, "kinetic_energy_and_motion": "H 94%; turns OH groups"}, {"frequency_cm-1": 996, "symmetry": "Au", "allowed_in": "neither Raman nor infrared", "gruneisen_parameter": 0.26, "slope_cm-1_per_GPa": 6.0, "kinetic_energy_and_motion": "H 91%; turns OH groups"}, {"frequency_cm-1": 996, "symmetry": "B3g", "allowed_in": "Raman", "gruneisen_parameter": 0.26, "slope_cm-1_per_GPa": 5.9, "kinetic_energy_and_motion": "H 92%; turns OH groups"}, {"frequency_cm-1": 1003, "symmetry": "B3u", "allowed_in": "infrared", "gruneisen_parameter": 0.35, "slope_cm-1_per_GPa": 8.0, "kinetic_energy_and_motion": "H 91%; turns OH groups"}, {"frequency_cm-1": 1004, "symmetry": "Ag", "allowed_in": "Raman", "gruneisen_parameter": 0.36, "slope_cm-1_per_GPa": 8.3, "kinetic_energy_and_motion": "H 91%; turns OH groups"}, {"frequency_cm-1": 1011, "symmetry": "B1u", "allowed_in": "infrared", "gruneisen_parameter": 0.4, "slope_cm-1_per_GPa": 9.2, "kinetic_energy_and_motion": "H 92%; turns OH groups"}, {"frequency_cm-1": 1012, "symmetry": "B2g", "allowed_in": "Raman", "gruneisen_parameter": 0.4, "slope_cm-1_per_GPa": 9.2, "kinetic_energy_and_motion": "H 92%; turns OH groups"}, {"frequency_cm-1": 1112, "symmetry": "Ag", "allowed_in": "Raman", "gruneisen_parameter": 0.16, "slope_cm-1_per_GPa": 4.0, "kinetic_energy_and_motion": "O 99%; stretches C–O symmetrically"}, {"frequency_cm-1": 1113, "symmetry": "B3u", "allowed_in": "infrared", "gruneisen_parameter": 0.14, "slope_cm-1_per_GPa": 3.7, "kinetic_energy_and_motion": "O 99%; stretches C–O symmetrically"}, {"frequency_cm-1": 1114, "symmetry": "B1u", "allowed_in": "infrared", "gruneisen_parameter": 0.15, "slope_cm-1_per_GPa": 3.9, "kinetic_energy_and_motion": "O 98%; stretches C–O symmetrically"}, {"frequency_cm-1": 1117, "symmetry": "B2g", "allowed_in": "Raman", "gruneisen_parameter": 0.16, "slope_cm-1_per_GPa": 4.1, "kinetic_energy_and_motion": "O 98%; stretches C–O symmetrically"}, {"frequency_cm-1": 1409, "symmetry": "B1u", "allowed_in": "infrared", "gruneisen_parameter": 0.15, "slope_cm-1_per_GPa": 4.9, "kinetic_energy_and_motion": "C 64%, O 27%; stretches C–O antisymmetrically"}, {"frequency_cm-1": 1413, "symmetry": "B3u", "allowed_in": "infrared", "gruneisen_parameter": 0.14, "slope_cm-1_per_GPa": 4.7, "kinetic_energy_and_motion": "C 62%, O 25%; stretches C–O antisymmetrically"}, {"frequency_cm-1": 1414, "symmetry": "B2g", "allowed_in": "Raman", "gruneisen_parameter": 0.1, "slope_cm-1_per_GPa": 3.2, "kinetic_energy_and_motion": "C 42%, H 36%, O 18%; stretches C–O antisymmetrically"}, {"frequency_cm-1": 1415, "symmetry": "Ag", "allowed_in": "Raman", "gruneisen_parameter": 0.09, "slope_cm-1_per_GPa": 2.9, "kinetic_energy_and_motion": "H 43%, C 36%, O 15%"}, {"frequency_cm-1": 1442, "symmetry": "B1u", "allowed_in": "infrared", "gruneisen_parameter": 0.12, "slope_cm-1_per_GPa": 3.8, "kinetic_energy_and_motion": "H 63%, C 22%; bends NH₄ groups"}, {"frequency_cm-1": 1444, "symmetry": "Ag", "allowed_in": "Raman", "gruneisen_parameter": 0.16, "slope_cm-1_per_GPa": 5.3, "kinetic_energy_and_motion": "C 61%, O 23%; stretches C–O antisymmetrically"}, {"frequency_cm-1": 1445, "symmetry": "B2g", "allowed_in": "Raman", "gruneisen_parameter": 0.17, "slope_cm-1_per_GPa": 5.5, "kinetic_energy_and_motion": "C 53%, H 25%, O 20%; stretches C–O antisymmetrically"}, {"frequency_cm-1": 1452, "symmetry": "B3u", "allowed_in": "infrared", "gruneisen_parameter": 0.13, "slope_cm-1_per_GPa": 4.2, "kinetic_energy_and_motion": "H 80%; bends NH₄ groups"}, {"frequency_cm-1": 1472, "symmetry": "B2u", "allowed_in": "infrared", "gruneisen_parameter": -0.26, "slope_cm-1_per_GPa": -8.8, "kinetic_energy_and_motion": "H 89%; bends NH₄ groups"}, {"frequency_cm-1": 1473, "symmetry": "Au", "allowed_in": "neither Raman nor infrared", "gruneisen_parameter": -0.27, "slope_cm-1_per_GPa": -9.1, "kinetic_energy_and_motion": "H 89%; bends NH₄ groups"}, {"frequency_cm-1": 1482, "symmetry": "B1g", "allowed_in": "Raman", "gruneisen_parameter": -0.25, "slope_cm-1_per_GPa": -8.5, "kinetic_energy_and_motion": "H 89%; bends NH₄ groups"}, {"frequency_cm-1": 1483, "symmetry": "B3g", "allowed_in": "Raman", "gruneisen_parameter": -0.25, "slope_cm-1_per_GPa": -8.4, "kinetic_energy_and_motion": "H 89%; bends NH₄ groups"}, {"frequency_cm-1": 1506, "symmetry": "Ag", "allowed_in": "Raman", "gruneisen_parameter": 0.03, "slope_cm-1_per_GPa": 1.2, "kinetic_energy_and_motion": "H 70%; bends NH₄ groups"}, {"frequency_cm-1": 1524, "symmetry": "B2g", "allowed_in": "Raman", "gruneisen_parameter": 0.02, "slope_cm-1_per_GPa": 0.8, "kinetic_energy_and_motion": "H 67%, C 17%; bends NH₄ groups"}, {"frequency_cm-1": 1528, "symmetry": "B3u", "allowed_in": "infrared", "gruneisen_parameter": 0.05, "slope_cm-1_per_GPa": 1.6, "kinetic_energy_and_motion": "H 68%, C 16%; bends NH₄ groups"}, {"frequency_cm-1": 1532, "symmetry": "B1u", "allowed_in": "infrared", "gruneisen_parameter": -0.04, "slope_cm-1_per_GPa": -1.4, "kinetic_energy_and_motion": "H 68%, C 16%; bends NH₄ groups"}, {"frequency_cm-1": 1538, "symmetry": "B1u", "allowed_in": "infrared", "gruneisen_parameter": 0.09, "slope_cm-1_per_GPa": 3.2, "kinetic_energy_and_motion": "H 42%, C 38%"}, {"frequency_cm-1": 1554, "symmetry": "B2g", "allowed_in": "Raman", "gruneisen_parameter": 0.09, "slope_cm-1_per_GPa": 3.0, "kinetic_energy_and_motion": "H 51%, C 31%; bends NH₄ groups"}, {"frequency_cm-1": 1566, "symmetry": "Ag", "allowed_in": "Raman", "gruneisen_parameter": 0.03, "slope_cm-1_per_GPa": 1.2, "kinetic_energy_and_motion": "H 53%, C 30%; bends NH₄ groups"}, {"frequency_cm-1": 1628, "symmetry": "B3u", "allowed_in": "infrared", "gruneisen_parameter": 0.09, "slope_cm-1_per_GPa": 3.2, "kinetic_energy_and_motion": "C 51%, H 26%, O 21%; stretches C–O antisymmetrically"}, {"frequency_cm-1": 1739, "symmetry": "Au", "allowed_in": "neither Raman nor infrared", "gruneisen_parameter": -0.11, "slope_cm-1_per_GPa": -4.4, "kinetic_energy_and_motion": "H 100%; bends NH₄ groups"}, {"frequency_cm-1": 1739, "symmetry": "B2u", "allowed_in": "infrared", "gruneisen_parameter": -0.09, "slope_cm-1_per_GPa": -3.6, "kinetic_energy_and_motion": "H 100%; bends NH₄ groups"}, {"frequency_cm-1": 1743, "symmetry": "B1g", "allowed_in": "Raman", "gruneisen_parameter": -0.09, "slope_cm-1_per_GPa": -3.4, "kinetic_energy_and_motion": "H 100%; bends NH₄ groups"}, {"frequency_cm-1": 1744, "symmetry": "B3g", "allowed_in": "Raman", "gruneisen_parameter": -0.1, "slope_cm-1_per_GPa": -4.1, "kinetic_energy_and_motion": "H 100%; bends NH₄ groups"}, {"frequency_cm-1": 1752, "symmetry": "Ag", "allowed_in": "Raman", "gruneisen_parameter": 0.01, "slope_cm-1_per_GPa": 0.3, "kinetic_energy_and_motion": "H 99%; bends NH₄ groups"}, {"frequency_cm-1": 1765, "symmetry": "B2g", "allowed_in": "Raman", "gruneisen_parameter": 0.01, "slope_cm-1_per_GPa": 0.4, "kinetic_energy_and_motion": "H 98%; bends NH₄ groups"}, {"frequency_cm-1": 1765, "symmetry": "B3u", "allowed_in": "infrared", "gruneisen_parameter": 0.01, "slope_cm-1_per_GPa": 0.4, "kinetic_energy_and_motion": "H 93%; bends NH₄ groups"}, {"frequency_cm-1": 1773, "symmetry": "B1u", "allowed_in": "infrared", "gruneisen_parameter": 0.03, "slope_cm-1_per_GPa": 1.2, "kinetic_energy_and_motion": "H 94%; bends NH₄ groups"}, {"frequency_cm-1": 3125, "symmetry": "B3g", "allowed_in": "Raman", "gruneisen_parameter": -0.01, "slope_cm-1_per_GPa": -1.0, "kinetic_energy_and_motion": "H 91%; stretches N–H antisymmetrically"}, {"frequency_cm-1": 3125, "symmetry": "Au", "allowed_in": "neither Raman nor infrared", "gruneisen_parameter": -0.01, "slope_cm-1_per_GPa": -1.0, "kinetic_energy_and_motion": "H 91%; stretches N–H antisymmetrically"}, {"frequency_cm-1": 3134, "symmetry": "B2u", "allowed_in": "infrared", "gruneisen_parameter": -0.02, "slope_cm-1_per_GPa": -1.1, "kinetic_energy_and_motion": "H 91%; stretches N–H antisymmetrically"}, {"frequency_cm-1": 3134, "symmetry": "B1g", "allowed_in": "Raman", "gruneisen_parameter": -0.02, "slope_cm-1_per_GPa": -1.1, "kinetic_energy_and_motion": "H 91%; stretches N–H antisymmetrically"}, {"frequency_cm-1": 3146, "symmetry": "Ag", "allowed_in": "Raman", "gruneisen_parameter": 0.18, "slope_cm-1_per_GPa": 12.7, "kinetic_energy_and_motion": "H 92%; stretches N–H antisymmetrically"}, {"frequency_cm-1": 3146, "symmetry": "B1u", "allowed_in": "infrared", "gruneisen_parameter": 0.14, "slope_cm-1_per_GPa": 10.0, "kinetic_energy_and_motion": "H 98%; stretches N–H"}, {"frequency_cm-1": 3147, "symmetry": "B2g", "allowed_in": "Raman", "gruneisen_parameter": 0.35, "slope_cm-1_per_GPa": 25.3, "kinetic_energy_and_motion": "H 96%; stretches N–H"}, {"frequency_cm-1": 3149, "symmetry": "Ag", "allowed_in": "Raman", "gruneisen_parameter": 0.3, "slope_cm-1_per_GPa": 21.8, "kinetic_energy_and_motion": "H 97%; stretches N–H"}, {"frequency_cm-1": 3151, "symmetry": "B3u", "allowed_in": "infrared", "gruneisen_parameter": 0.07, "slope_cm-1_per_GPa": 5.4, "kinetic_energy_and_motion": "H 97%; stretches N–H"}, {"frequency_cm-1": 3153, "symmetry": "B3u", "allowed_in": "infrared", "gruneisen_parameter": 0.39, "slope_cm-1_per_GPa": 28.2, "kinetic_energy_and_motion": "H 93%; stretches N–H antisymmetrically"}, {"frequency_cm-1": 3158, "symmetry": "B1u", "allowed_in": "infrared", "gruneisen_parameter": 0.36, "slope_cm-1_per_GPa": 25.8, "kinetic_energy_and_motion": "H 91%; stretches N–H antisymmetrically"}, {"frequency_cm-1": 3170, "symmetry": "B2g", "allowed_in": "Raman", "gruneisen_parameter": 0.16, "slope_cm-1_per_GPa": 11.4, "kinetic_energy_and_motion": "H 93%; stretches N–H"}, {"frequency_cm-1": 3260, "symmetry": "Ag", "allowed_in": "Raman", "gruneisen_parameter": -0.09, "slope_cm-1_per_GPa": -7.0, "kinetic_energy_and_motion": "H 92%; stretches N–H antisymmetrically"}, {"frequency_cm-1": 3262, "symmetry": "B2g", "allowed_in": "Raman", "gruneisen_parameter": -0.09, "slope_cm-1_per_GPa": -6.8, "kinetic_energy_and_motion": "H 92%; stretches N–H antisymmetrically"}, {"frequency_cm-1": 3265, "symmetry": "B1u", "allowed_in": "infrared", "gruneisen_parameter": -0.08, "slope_cm-1_per_GPa": -6.3, "kinetic_energy_and_motion": "H 92%; stretches N–H antisymmetrically"}, {"frequency_cm-1": 3279, "symmetry": "B3u", "allowed_in": "infrared", "gruneisen_parameter": -0.08, "slope_cm-1_per_GPa": -5.8, "kinetic_energy_and_motion": "H 92%; stretches N–H antisymmetrically"}, {"frequency_cm-1": 3522, "symmetry": "B3g", "allowed_in": "Raman", "gruneisen_parameter": -0.35, "slope_cm-1_per_GPa": -28.5, "kinetic_energy_and_motion": "H 94%; stretches O–H"}, {"frequency_cm-1": 3522, "symmetry": "Au", "allowed_in": "neither Raman nor infrared", "gruneisen_parameter": -0.35, "slope_cm-1_per_GPa": -28.5, "kinetic_energy_and_motion": "H 94%; stretches O–H"}, {"frequency_cm-1": 3530, "symmetry": "B1g", "allowed_in": "Raman", "gruneisen_parameter": -0.34, "slope_cm-1_per_GPa": -27.5, "kinetic_energy_and_motion": "H 94%; stretches O–H"}, {"frequency_cm-1": 3530, "symmetry": "B2u", "allowed_in": "infrared", "gruneisen_parameter": -0.34, "slope_cm-1_per_GPa": -27.4, "kinetic_energy_and_motion": "H 94%; stretches O–H"}, {"frequency_cm-1": 3556, "symmetry": "B1u", "allowed_in": "infrared", "gruneisen_parameter": -0.28, "slope_cm-1_per_GPa": -23.2, "kinetic_energy_and_motion": "H 94%; stretches O–H"}, {"frequency_cm-1": 3561, "symmetry": "Ag", "allowed_in": "Raman", "gruneisen_parameter": -0.27, "slope_cm-1_per_GPa": -22.2, "kinetic_energy_and_motion": "H 94%; stretches O–H"}, {"frequency_cm-1": 3570, "symmetry": "B2g", "allowed_in": "Raman", "gruneisen_parameter": -0.25, "slope_cm-1_per_GPa": -20.5, "kinetic_energy_and_motion": "H 94%; stretches O–H"}, {"frequency_cm-1": 3589, "symmetry": "B3u", "allowed_in": "infrared", "gruneisen_parameter": -0.22, "slope_cm-1_per_GPa": -17.9, "kinetic_energy_and_motion": "H 94%; stretches O–H"}], "bulk_modulus_GPa": 44, "percent_change_of_axes_for_1_percent_of_volume": {"a": 0.14, "b": 0.83, "c": 0.03}}, "structure": {"cell": {"a": 5.7, "b": 6.488, "c": 11.863}, "sites": [["N", "4c", 0.2324, 0.25, 0.1041], ["H", "4c", 0.0561, 0.25, 0.0833], ["H", "4c", 0.334, 0.25, 0.0323], ["H", "8d", 0.2334, 0.6225, 0.6541], ["H", "8d", 0.2384, 0.5279, 0.8338], ["Al", "4c", 0.484, 0.25, 0.7504], ["C", "4c", 0.2375, 0.25, 0.5387], ["O", "4c", 0.0373, 0.25, 0.5911], ["O", "4c", 0.2424, 0.25, 0.4317], ["O", "4c", 0.4313, 0.25, 0.5945], ["O", "8d", 0.2337, 0.058, 0.7664]], "relaxed_in": "r²SCAN+rVV10", "starting_structure": "a calculated one from the Materials Cloud three-dimensional crystals database, as copied in the data set Massive Atomic Diversity"}, "ground_state": {"method": "r²SCAN+rVV10", "program": "dft", "energy_above_hull_meV_per_atom": 0, "magnetic_order": "none"}, "notes_on_the_results": {"notes": ["A separate calculation of its harmonic spectrum, by frozen waves, found no imaginary mode at its own wavevectors."]}, "run_times": {"this_property": ["r²SCAN+rVV10 relaxation in a fixed cell, 6 runs (56 atoms, 100 k-points): from 16 s (1 step) to 48 s (6 steps) on 16 vCPUs (AMD EPYC), summing to 3.3 min.", "r²SCAN+rVV10 finite-difference Γ-point phonons with their ground state, 3 runs (56 atoms, 24 k-points): 2.9 to 6.7 min each on 16 vCPUs, summing to 15 min.", "Together these used 4.8 vCPU-hours."]}}